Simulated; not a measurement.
{"property": "binding of a point defect to a dislocation", "host": "GaN", "host_structure": "wurtzite", "dislocation": "threading screw (c-type) dislocation", "burgers_vector": "[0001], 5.18 Å long", "line": "[0001]", "form": "a bonding that the learned potential proposed", "defect": "interstitial F", "series": ["Interstitials at the threading screw (c-type) dislocation in GaN, by defect", "Interstitial F at the dislocations of GaN, by dislocation"], "definition": "The defect's energy in the perfect crystal less that at its best place found at the core, each over the same cell without it, so that a positive value means attraction. The defect is defined by the atoms added and removed, and may take any shape. The main value has the Fermi level at the middle of each method's own gap, and on each side the charge that HSE06 makes stable there, among those found. The cores' own bands keep their filling.", "cell": "A periodic cell of 672 atoms, 10.4 Å long along the line, has two straight dislocations of opposite sign. Each lies 18 Å from the nearest other, and the cell was strained to cancel its mean stress, except along the line. One dislocation takes the defect.", "method": "Plane-wave PAW DFT in our DFT code, at 0 K, with no vibrations or spin–orbit coupling. Every run has a cutoff of 330 eV (the middle of its fade, and below the program's default for many elements) and Gaussian smearing of 0.01 eV. r²SCAN relaxed the structures, at its own lattice. The values in HSE06 and a dielectric-dependent r²SCAN hybrid (18.4% exact exchange, which is 1/ε∞ in r²SCAN) are single points on those. Each supercell's energy follows our DFT code's search for lower electronic states, magnetic ones included. The reference is a perfect supercell of 672 atoms with the same length along the line. Forces are under 0.02 eV/Å, at the k-point (¼, ¼, ¼). Charged cells have Kumagai and Oba's correction, with r²SCAN's static permittivity (a mean of 9.9), and the two cells are aligned by the potential at the atoms farthest from the cores. A charge counts only where our own test finds its carriers bound to the defect, and not spread through the cell or along a core. A carrier that only a hybrid's own relaxation would trap is missed.", "search": "At the core the learned potential PET-MAD made 96 relaxations, from unlike hollows and other places and from random leaps. At each charge of the main search another learned potential relaxed 76 starts. DFT relaxed 22 structures: the lowest of those, and at other charges its own lowest and some with a bond opened. The perfect crystal was searched likewise, with 20 in DFT.", "known_errors": "This kind of calculation missed its small check against measurements. In Si, r²SCAN binds neutral O 44% and neutral B 90% more strongly than measured, and neutral Au 53% more weakly, though measurements average over sites. A weaker check of sites, mostly against images of nitride alloys, passed with 9 of 10: in eight cases in GaN, AlN and diamond (four from one experiment) r²SCAN puts the solute on the observed side of the core, as its size alone would, and in GaN it picks the dislocation that gathers more Al, but not the one that gathers more Mg. Binding energies in other hosts, and the charge levels, are unchecked. In 15 repeats, a cell with 1.8 times the atoms changed r²SCAN's binding by 0.025 eV (3%) on average, and by up to 0.08 eV (20%) for a charged dopant in GaAs. In 5, a longer line changed it by 0.016 eV (1%) on average. In 29 random cases, two searches from different seeds, one twice as wide and neither with exchanges of atoms, gave main values within 0.05 eV in 25. For a vacancy and an interstitial in SiC they differed by 0.6 and 0.7 eV (19 and 66%). In 6 cases the energy at some charge differed by over 0.1 eV, so the other charges and the levels are less sure. On 67 bindings in 14 semiconductors, r²SCAN in VASP differed by 0.024 eV (2%) on average, and at most by 0.18 eV (43%), for Cu in InP. That leaves out five in which VASP ended in another spin state, and those in which it gave no value. In 58 tests of r²SCAN, PBEsol and RPBE on small cells, these settings gave forces within 0.5% of those at 600 eV with the default cores.", "doubts": ["Some of these results are doubtful; see the notes after them."], "charge": {"at_the_core": 1, "in_the_perfect_crystal": -1}, "binding_energy_eV": {"r²SCAN": 2.72, "HSE06": 3.04, "dielectric-dependent r²SCAN hybrid": 2.98}, "agreement": "All find attraction. They span 0.32 eV, or 11% of their mean size.", "by_charge": {"+3": {"r²SCAN at the core": "leaves holes in a band", "r²SCAN in the perfect crystal": "4 Ga at 2.07–2.33 Å, 2.0 μB"}, "+2": {"r²SCAN at the core": "2 Ga at 1.89–2.02 Å, 1.0 μB, but not stable while the clean core is neutral, so the core itself may hold these carriers", "r²SCAN in the perfect crystal": "3 Ga + 1 N at 2.00–2.41 Å, 1.0 μB"}, "+1": {"r²SCAN at the core": "2 Ga at 1.82 Å, 0.0 μB", "r²SCAN in the perfect crystal": "2 Ga + 1 N at 1.95–2.39 Å, 0.0 μB", "binding_eV": {"r²SCAN": 4.86}}, "0": {"r²SCAN at the core": "2 Ga + 1 N at 1.82–2.24 Å, 1.0 μB", "r²SCAN in the perfect crystal": "3 Ga + 1 N at 1.87–2.31 Å, 1.0 μB", "binding_eV": {"r²SCAN": 3.27}}, "−1": {"r²SCAN at the core": "2 Ga at 1.81–2.11 Å, 0.0 μB", "r²SCAN in the perfect crystal": "3 Ga + 6 N at 1.97–2.43 Å, 0.0 μB", "binding_eV": {"r²SCAN": 1.77, "HSE06": 1.79}}, "−3": {"r²SCAN at the core": "leaves electrons in a band", "r²SCAN in the perfect crystal": "not calculated"}}, "charge_levels": {"about": "Transitions between the charges that count, in eV above the perfect crystal's valence edge, so with no shallow, hydrogen-like ones. HSE06 has only the charges that r²SCAN makes stable in or near its gap, at the core or in the crystal. The core's are given only within the window in which the clean core stays neutral, as judged by the clean array's bands and by opening a bond to trap two carriers, with like trials of one.", "r²SCAN": {"crystal's_gap": 2.37, "in_the_perfect_crystal": {"+3/+2": 0.02, "+2/−1": 0.34}, "window": [1.02, 2.25], "at_the_core": {"+1/−1": 1.66}, "binding_eV_with_the_Fermi_level_at_the_window's_ends": [3.05, 1.77]}, "HSE06": {"crystal's_gap": 3.21, "in_the_perfect_crystal": {"+3/+2": 0.51, "+2/−1": 0.94}, "window": [1.36, 3.07], "at_the_core": {"+1/−1": 2.23}, "binding_eV_with_the_Fermi_level_at_the_window's_ends": [3.53, 1.79]}}, "by_place": {"about": "r²SCAN's binding at each unlike place that it relaxed, with the charge −1 there and in the perfect crystal. It leaves out 1 where the defect didn't hold that charge or the other dislocation changed, which may be lower.", "columns": ["x from the core's middle (Å)", "y", "the clean site's volume (% over the crystal's)", "nearest atoms", "binding (eV)"], "rows": [[-2.1, 0.1, -1.3, "2 Ga at 1.81–2.11 Å", 1.77], [1.6, 1.0, 0.7, "2 Ga at 1.81–2.15 Å", 1.43], [1.0, -0.5, -0.7, "3 Ga at 1.85–2.13 Å", 0.99], [-0.5, -0.2, 0.3, "2 Ga at 1.84 Å", 0.77], [0.9, -1.3, 2.1, "2 Ga at 1.79–2.01 Å", 0.53]]}, "structures_in_r²SCAN": {"about": "Of the main states. Atoms are given in Å from the guest, with z along the line, and at the core y normal to {1-100}. The crystal's nearest neighbours are 1.95 Å apart. An interstitial's clean site is the six nearest atoms of the clean cell. A Löwdin charge depends on its basis, and suits only a comparison of the two places.", "clean_core": {"period_ang": 5.18, "in_5.18_ang_of_line": {"rings_of_3_4_5_or_7_atoms": {"4": 2, "7": 12}, "atoms_without_their_four_usual_neighbours": {"Ga bonded to 1 Ga and 3 N": 2, "N bonded to 3 Ga and 1 N": 2}}, "shortest_and_longest_bonds_ang": {"Ga–N": [1.88, 2.18], "Ga–Ga": [2.25, 2.25], "N–N": [1.48, 1.48]}, "least_and_greatest_bond_angle_deg": [73, 135]}, "at_the_core": {"ang_from_the_core's_middle": 0.6, "clean_site's_Voronoi_volume_percent_over_the_crystal's": 1.4, "electron's_potential_energy_at_the_clean_site_over_the_far_atoms'_eV": -0.12, "nearest_atoms": "2 Ga at 1.82 Å", "host_atoms_that_moved_over_0.3_bonds": 1, "Lowdin_charge_e": -0.4, "moment_added_to_the_cell_muB": 0.0, "charge_correction_eV": 0.05, "atoms": ["F 0.00 0.00 0.00", "Ga 1.25 -0.83 1.03", "Ga -1.25 0.84 1.03", "N -0.68 0.33 -2.34", "N 0.69 -0.32 -2.34", "N 1.05 -2.35 -0.18", "N -1.04 2.36 -0.17", "Ga -2.32 -0.43 -1.20", "Ga 2.32 0.44 -1.20", "N -2.54 -0.47 0.77", "N 2.54 0.47 0.76", "N 0.67 -0.33 2.86", "N -0.66 0.34 2.86", "Ga -0.79 2.26 -2.14", "Ga 0.80 -2.25 -2.15", "Ga -0.70 -3.20 -0.07", "Ga 0.71 3.21 -0.06", "N -2.26 -2.34 -1.26", "N 2.27 2.35 -1.25"]}, "in_the_perfect_crystal": {"nearest_atoms": "3 Ga + 6 N at 1.97–2.43 Å", "host_atoms_that_moved_over_0.3_bonds": 0, "Lowdin_charge_e": -0.44, "moment_added_to_the_cell_muB": 0.0, "charge_correction_eV": 0.06, "atoms": ["F 0.00 0.00 0.00", "Ga 1.57 -0.91 -0.77", "Ga -1.57 -0.91 -0.77", "Ga 0.00 1.82 -0.77", "N 0.00 1.95 1.25", "N -1.69 -0.98 1.25", "N 1.69 -0.97 1.25", "N 1.66 0.96 -1.48", "N -1.66 0.96 -1.48", "N 0.00 -1.92 -1.48", "Ga -1.58 0.91 1.80", "Ga 1.58 0.91 1.80", "Ga 0.00 -1.82 1.80"]}}, "notes_on_the_results": {"doubts": ["Atoms over two bonds from the defect moved by up to 0.6 Å, so the core has shifted or been rebuilt, and the value holds for one defect in each 10 Å of line."]}, "run_times": ["r²SCAN relaxation of the host alone in the dipole's cell, with a search for lower electronic states, in our DFT code (672 atoms): 733 s on 32 vCPUs (AMD EPYC).", "a search of a defect's sites and shapes, with the learned potential PET-MAD, 2 runs (672 atoms): 453 to 759 s each on 16 vCPUs (AMD EPYC).", "r²SCAN relaxation of the defect in the dipole's cell, with a search for lower electronic states, in our DFT code, 4 runs (673 atoms): 3,295 to 5,581 s each on 32 vCPUs (Intel Xeon).", "relaxations with a learned potential, and not DFT, 12 runs (673 atoms): 13 to 34 s each on one shared H100.", "r²SCAN relaxation of the defect in the dipole's cell, with a search for lower electronic states, in our DFT code, 18 runs (673 atoms): 40 to 541 s each on one H100.", "r²SCAN relaxation of the host after the guest has left, in the dipole's cell, with a search for lower electronic states, in our DFT code, 7 runs (672 atoms): 41 to 140 s each on one H100.", "HSE06 single point of the defect in the dipole's cell, with a search for lower electronic states, in our DFT code, 3 runs (673 atoms): 87 to 136 s each on one H100.", "HSE06 single point of the host alone in the dipole's cell, with a search for lower electronic states, in our DFT code (672 atoms): 83 s on one H200.", "r²SCAN relaxation of carriers that the clean core traps, in the dipole's cell, with a search for lower electronic states, in our DFT code, 8 runs (672 atoms): 875 to 9,835 s each on 32 vCPUs (AMD EPYC, AMD EPYC 9755, Intel Xeon).", "HSE06 single point of carriers that the clean core traps, in the dipole's cell, with a search for lower electronic states, in our DFT code (672 atoms): 83 s on one H200.", "HSE06 single point of carriers that the clean core traps, in the dipole's cell, with a search for lower electronic states, in our DFT code, which lacked memory, which ended unfinished, 2 runs: 1,740 to 2,451 s each on 60 vCPUs (AMD EPYC).", "HSE06 single point of carriers that the clean core traps, in the dipole's cell, with a search for lower electronic states, in our DFT code, 2 runs (672 atoms): 4,085 to 4,305 s each on 32 vCPUs (Intel Xeon).", "dielectric-dependent r²SCAN hybrid single point of the defect in the dipole's cell, with a search for lower electronic states, in our DFT code (673 atoms): 111 s on one H100.", "dielectric-dependent r²SCAN hybrid single point of the host alone in the dipole's cell, with a search for lower electronic states, in our DFT code (672 atoms): 111 s on one H100.", "r²SCAN relaxation of the host alone in the perfect supercell, with a search for lower electronic states, in our DFT code (672 atoms): 531 s on 32 vCPUs (AMD EPYC).", "r²SCAN relaxation of the defect in the perfect supercell, with a search for lower electronic states, in our DFT code (673 atoms): 3,128 s on 32 vCPUs (Intel Xeon).", "r²SCAN relaxation of the defect in the perfect supercell, with a search for lower electronic states, in our DFT code, 19 runs (673 atoms): 39 to 335 s each on one H100.", "HSE06 single point of the defect in the perfect supercell, with a search for lower electronic states, in our DFT code, 3 runs (673 atoms): 84 to 118 s each on one H100.", "HSE06 single point of the host alone in the perfect supercell, with a search for lower electronic states, in our DFT code (672 atoms): 81 s on one H100.", "dielectric-dependent r²SCAN hybrid single point of the defect in the perfect supercell, with a search for lower electronic states, in our DFT code (673 atoms): 106 s on one H100.", "dielectric-dependent r²SCAN hybrid single point of the host alone in the perfect supercell, with a search for lower electronic states, in our DFT code (672 atoms): 99 s on one H200."]}